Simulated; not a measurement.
{"formula": "LiScOSe", "space_group": "I-4m2", "property": "relaxed structure and formation energy", "method": {"name": "r²SCAN", "program": "dft", "known_error": "On compounds other than oxides and halides in our tests, it missed measured formation enthalpies by 0.06 eV per atom and volumes by 1.6% on average. Its competing phases and elements may have used any of our builds. Put on one zero, their energies agreed within 0.13 meV per atom in nine of ten, but about one magnetic run in fifty ended in another state."}, "notes": ["A learned potential took the relaxation's first steps, and DFT finished it. No distortion of lower symmetry was looked for, except any that an order of spins or orbitals brings, so the crystal may be unstable against one.", "The hull is built from a list of measured and predicted phases of these elements, in the same method. Most of those were relaxed by a learned potential and then loosely by DFT, which in a few left the potential's cell as it was.", "In our tests the cohesive energies of 22 transition metals missed by 0.4 eV per atom on average, and a compound carries its elements' errors in proportion.", "A label such as O1 counts that element's sites, in the structure's order.", "Our list of phases has no other structure of this formula, so none was compared.", "The gap in r²SCAN is typically 20 to 30% too narrow, by our tests."], "values": {"formation_energy_eV_per_atom": -2.486, "energy_above_hull_meV_per_atom": 89, "cohesive_energy_eV_per_atom": 5.23, "band_gap_eV": 1.31, "gap_is_direct": false, "least_direct_gap_eV": 2.03, "density_g_per_cm3": 3.72, "volume_Å3_per_atom": 16.38, "magnetic_order": "none", "dimensions_of_bonding": 3, "is_polar": false, "nearest_neighbours_Å": {"Sc–O": 2.09, "Li–Se": 2.58}, "neighbours": {"Li": "5 Se (1 at 2.58 and 4 at 2.75 Å) [LiSe₅ square pyramid]", "Sc": "4 O at 2.09 Å and 2 Se at 2.80 Å", "O1": "4 Sc at 2.09 Å", "O2": "4 Sc at 2.09 Å", "Se": "5 Li (1 at 2.58 and 4 at 2.75 Å) and 2 Sc at 2.80 Å"}, "shortest_distances_of_other_pairs_Å": {"Li–Li": 3.2, "Sc–Sc": 3.26, "Li–Sc": 3.41}, "lowest_mixture_of_other_formulas": [{"formula": "Sc2O3", "space_group": "Ia-3", "share_of_atoms": 0.417, "formation_energy_eV_per_atom": -3.857, "structure_is_from": "the Materials Project"}, {"formula": "LiScSe2", "space_group": "R-3m", "share_of_atoms": 0.333, "formation_energy_eV_per_atom": -1.831, "structure_is_by_analogy": true}, {"formula": "Li2Se", "space_group": "Fm-3m", "share_of_atoms": 0.25, "formation_energy_eV_per_atom": -1.429, "structure_is_from": "the Materials Project"}], "energy_above_that_mixture_meV_per_atom": 89}, "structure": {"cell": {"a": 3.728, "c": 18.855}, "sites": [["Li", "4e", 0, 0, 0.2021], ["Sc", "4f", 0, 0.5, 0.0507], ["O", "2a", 0, 0, 0], ["O", "2b", 0, 0, 0.5], ["Se", "4e", 0, 0, 0.3388]], "relaxed_in": "r²SCAN", "before_relaxation": {"source": "a calculated one from the Open Quantum Materials Database", "space_group": "I-4m2", "cell": {"a": 3.73, "c": 18.819}, "sites": [["Li", "4e", 0, 0, 0.2018], ["Sc", "4f", 0, 0.5, 0.0513], ["O", "2a", 0, 0, 0], ["O", "2b", 0, 0, 0.5], ["Se", "4e", 0, 0, 0.338]]}}, "notes_on_the_results": {"notes": ["Through its 5 Se, Li shares edges with 8 Li and 2 Sc, and corners with 4 Li (Li–Se–Li 147°) and 6 Sc. Through its 4 O and 2 Se, Sc shares edges with 2 Li and 6 Sc, and corners with 6 Li and 2 Sc (Sc–O–Sc 126°).", "The formation energy is relative to bcc Li, hcp Sc (ferromagnetic in r²SCAN, unlike the real metal; the moments lower that metal by about 40 meV per Sc atom), O₂ molecules and trigonal Se.", "No moments survive from a start with parallel spins.", "The band gap is indirect, from the zone-boundary point k = (0.5, 0, 0.5) to the zone-boundary point k = (0.5, 0.5, 0). The least direct gap lies at a point near k = (0.51, 0, 0). Here k is in the reciprocal axes of the conventional cell."]}, "run_times": {"relaxation_and_ground_state": ["The learned potential PET-MAD, first guess at the structure, which DFT may not use (8 atoms): 18 s on 4 vCPUs (AMD EPYC).", "r²SCAN single point, 2 runs (8 atoms): 9 s (288 k-points) and 10 s (72 k-points, spin-polarised) on 4 vCPUs (Intel Xeon).", "r²SCAN relaxation (8 atoms, 72 k-points, 4 steps): 8 s on 4 vCPUs (Intel Xeon).", "r²SCAN single point with band energies, 2 runs (8 atoms, 72 k-points): 7 s (bands at 12 k-points) and 10 s (bands at 60 k-points) on 4 vCPUs (Intel Xeon).", "Together these used 4.1 vCPU-minutes."]}}